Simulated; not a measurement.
{"material": "amorphous SiO₂/largely crystalline HfO₂ with an oxide layer of 75% Zr and 25% B", "family": "dipole layers between amorphous silica and largely crystalline hafnia", "design": {"dopant": "B", "codopant": "Zr", "share": 75}, "added_cations_1e14_per_cm2": {"B": 1.81, "Zr": 5.44}, "method": "Learned potentials made this structure. NEP89 quenched the two films, and PET-MAD relaxed them, and then, with every mass set to 25 u, melted the middle of the stack at 5000 K, held it at 3200 K for 4.5 ps, cooled it to 1400 K in 9 ps and then to 100 K, and relaxed it. r²SCAN at 500 eV (PAW, Γ point, dipole correction) then relaxed it for up to 12 steps, towards 0.12 eV/Å. Atoms tagged 0 stayed where the potentials put them, and those tagged 2 moved as one body. The undoped stacks' and crystalline oxides' values were calculated beforehand in the DFT code, with the same PAW files. A threshold shift is the vacuum step of a blank, which is the same stack with a layer of HfO₂, less this stack's.", "check_against_measurements": "This method missed its check: for six elements, differences between mean shifts were 0.32 V off, where 0.25 was allowed and predicting no change gives 0.44. That supports a large change's direction, and not its size. The other quantities are unchecked. No measured shift was compared for B. No measured shift was compared for Zr.", "limits": "There is no silicon channel, gate metal or fixed charge, and the layer was put at the interface by hand. The potentials have no explicit long-range electrostatics. PET-MAD's energies favour large dipoles more than r²SCAN's do, so it probably exaggerates differences between layers. The slab's free faces can set its gap. The melt's height is fixed by an assumed volume for each oxide, which the added thickness mostly repeats.", "note": "This is one small glass. Its step scatters from glass to glass by 0.6 to 1.2 V, depending on the layer, so only the mean of many is a prediction. A state's shares are as the DFT code divides it among the atoms, and another division would give other shares.", "zero_of_the_shifts": "The blank only adds HfO₂ to HfO₂, which should shift nothing, yet its vacuum step lies 0.26 ± 0.05 V from that of the stack with no layer, for an unknown cause. So the zero of these shifts is unsure by about that much, and those from the blank were mostly more negative than the measured ones. This layer's mean shift is negative from the blank and positive from the stack with no layer, so the calculation doesn't show which way it moves a threshold.", "threshold_shift_of_all_cells_V": {"mean": -0.106, "standard_error": 0.074, "cells": 128, "mean_from_the_stack_with_no_layer": 0.158}, "r2SCAN": {"vacuum_step_hafnia_less_silica_eV": -1.917, "slab_gap_eV": 4.185, "highest_filled_state_shares": {"O": 0.94, "Si": 0.01, "Hf": 0.01, "Zr": 0.04, "B": 0.0}, "lowest_empty_state_shares": {"O": 0.36, "Si": 0.01, "Hf": 0.27, "Zr": 0.37, "B": 0.0}, "threshold_shift_V": 0.641, "largest_force_left_eV_per_angstrom": 0.113, "dopants": {"B": {"effective_coordination_number": 2.98, "oxygen_bond_angstrom": 1.375, "share_of_its_oxygens_on_Si": 0.4, "share_of_its_oxygens_on_Hf": 0.2}, "Zr": {"effective_coordination_number": 5.26, "oxygen_bond_angstrom": 2.086, "share_of_its_oxygens_on_Si": 0.36, "share_of_its_oxygens_on_Hf": 0.61}}, "Si_O_Si_bridges": 42, "oxygens_on_one_Si": 12, "O_O_bonds": 0}, "structure_from_the_learned_potentials": {"cell_angstrom": [10.5, 10.5, 29.0], "elements": "O O O O O O Si O Si Si Si O O O O O Si Si Si O O O O O O Si Si Si O O O Si O O O O Si O O O O Si O O O O Si Si O O Si Si O O Si O O O O O Si Si Si Si O O O Si O O O Si O O Hf O O Hf Hf Hf O O O Hf O O O O Hf O O O Hf O O Hf O O O O Hf O Hf O O Hf O O O O O O Hf Hf Hf O Hf Hf O O O Hf Hf O Hf O O O Hf O Hf O O O O O O O O Hf Hf O O Hf O O Zr O Zr O O O O O O Zr B Zr O O O Zr O O Zr B O", "tags": "01000110010010111010110110011101111010000110111101110000110000011010101022221112112112212212212122211122122221112211111112221112121121212122221111111111111111111111111", "positions_angstrom": [[2.609, 7.785, 8.31], [7.24, 7.272, 12.586], [5.663, 5.964, 8.527], [4.306, 8.141, 6.362], [8.296, 1.01, 6.199], [9.006, 8.481, 11.181], [8.445, 9.992, 11.192], [8.242, 5.737, 7.522], [5.286, 4.387, 8.461], [9.814, 4.3, 11.847], [10.488, 8.053, 6.476], [6.395, 3.799, 7.452], [3.639, 4.32, 11.95], [2.153, 3.563, 5.742], [5.336, 3.827, 9.972], [1.356, 9.917, 9.299], [2.267, 5.056, 11.588], [8.825, 5.439, 6.036], [1.274, 8.314, 9.081], [3.838, 4.085, 7.799], [4.836, 0.713, 10.381], [2.611, 6.612, 11.952], [0.274, 1.742, 6.032], [6.366, 4.714, 12.318], [3.675, 5.157, 16.427], [6.728, 1.001, 6.529], [0.624, 3.317, 6.276], [3.61, 6.067, 15.048], [7.638, 6.823, 9.848], [9.736, 0.398, 10.763], [6.477, 1.127, 8.157], [5.879, 0.138, 9.309], [0.86, 4.677, 12.422], [7.182, 10.099, 10.142], [5.298, 2.44, 12.22], [6.797, 8.0, 7.546], [0.794, 3.524, 9.436], [1.538, 8.068, 5.958], [9.853, 0.628, 8.226], [2.889, 5.972, 6.287], [6.051, 10.086, 6.105], [1.547, 7.855, 12.043], [1.166, 1.957, 9.687], [4.785, 4.361, 5.382], [2.185, 9.32, 12.317], [1.877, 4.587, 10.056], [4.631, 1.02, 11.95], [0.282, 0.605, 9.538], [9.567, 6.902, 5.738], [9.94, 3.734, 10.325], [6.838, 0.24, 13.777], [8.236, 7.065, 11.324], [9.976, 4.324, 5.706], [4.895, 9.647, 8.427], [7.15, 6.618, 8.339], [6.222, 2.207, 5.545], [0.534, 7.556, 13.262], [0.967, 7.729, 10.538], [7.487, 4.775, 5.273], [0.604, 3.731, 7.83], [3.409, 4.463, 6.265], [5.507, 8.925, 7.108], [6.265, 3.812, 5.831], [5.182, 3.914, 11.599], [4.878, 5.862, 14.154], [0.049, 7.833, 8.128], [7.996, 10.378, 12.695], [2.859, 7.511, 6.727], [9.158, 5.78, 11.692], [9.984, 9.557, 6.127], [3.718, 9.925, 16.509], [9.77, 0.587, 6.62], [8.961, 3.514, 21.713], [1.968, 8.765, 21.72], [7.211, 10.178, 22.198], [3.711, 1.119, 23.727], [0.26, 9.786, 20.205], [7.268, 0.774, 18.175], [10.43, 0.994, 17.223], [5.463, 2.266, 23.301], [0.202, 4.676, 20.058], [7.404, 2.22, 19.534], [3.716, 8.81, 23.678], [9.0, 8.786, 19.615], [6.758, 7.05, 15.789], [1.964, 6.043, 21.91], [7.214, 6.369, 23.722], [1.953, 4.675, 18.19], [7.213, 4.928, 22.197], [1.964, 3.515, 21.716], [5.947, 9.648, 17.849], [5.466, 3.512, 21.714], [3.712, 10.178, 22.202], [10.47, 1.944, 15.239], [8.963, 8.763, 21.716], [3.759, 5.908, 18.502], [0.214, 6.369, 23.725], [5.462, 0.791, 21.913], [7.213, 1.12, 23.723], [5.218, 7.212, 17.79], [1.764, 3.196, 19.574], [5.466, 4.648, 18.183], [8.962, 2.266, 23.298], [3.714, 3.561, 23.672], [3.812, 7.4, 19.903], [1.965, 7.514, 23.302], [1.963, 0.793, 21.912], [0.212, 1.121, 23.725], [3.715, 6.367, 23.723], [7.162, 4.626, 20.127], [8.554, 1.866, 16.938], [3.748, 4.638, 20.087], [0.213, 10.18, 22.201], [3.713, 4.928, 22.196], [0.312, 5.947, 17.898], [2.209, 5.408, 14.545], [5.459, 3.238, 19.599], [3.603, 0.679, 18.219], [3.514, 2.168, 19.691], [1.778, 9.948, 18.179], [0.543, 10.05, 15.993], [5.464, 7.515, 23.298], [1.963, 2.266, 23.3], [0.212, 8.811, 23.676], [5.642, 8.442, 19.529], [3.776, 9.931, 19.854], [1.078, 0.597, 13.517], [8.963, 0.79, 21.91], [1.926, 8.578, 19.654], [5.461, 8.763, 21.714], [5.395, 8.643, 16.15], [7.193, 9.978, 20.037], [5.464, 6.04, 21.908], [2.185, 7.282, 17.969], [7.211, 8.812, 23.673], [5.386, 1.712, 18.059], [7.213, 3.562, 23.674], [0.01, 7.451, 19.232], [0.21, 3.562, 23.672], [0.213, 4.93, 22.198], [8.964, 7.515, 23.301], [8.964, 6.042, 21.911], [2.196, 2.404, 14.635], [8.894, 3.685, 19.603], [0.338, 7.172, 16.224], [9.201, 3.292, 12.942], [0.205, 6.06, 14.513], [3.529, 7.665, 15.414], [1.916, 8.79, 16.426], [0.327, 4.54, 16.179], [7.258, 1.702, 14.37], [7.429, 7.489, 19.158], [7.163, 4.357, 15.855], [10.482, 2.284, 19.045], [8.884, 5.358, 14.396], [2.119, 3.736, 16.107], [1.091, 1.636, 14.415], [8.552, 3.06, 14.921], [3.054, 1.002, 12.291], [9.057, 10.146, 18.1], [8.903, 5.147, 18.063], [6.983, 5.74, 17.338], [5.42, 0.055, 12.976], [6.596, 9.755, 15.053], [6.862, 5.852, 13.906], [2.1, 0.138, 12.709], [2.068, 2.058, 17.485]]}, "structure_after_r2SCAN": {"cell_angstrom": [10.5, 10.5, 29.0], "elements": "O O O O O O Si O Si Si Si O O O O O Si Si Si O O O O O O Si Si Si O O O Si O O O O Si O O O O Si O O O O Si Si O O Si Si O O Si O O O O O Si Si Si Si O O O Si O O O Si O O Hf O O Hf Hf Hf O O O Hf O O O O Hf O O O Hf O O Hf O O O O Hf O Hf O O Hf O O O O O O Hf Hf Hf O Hf Hf O O O Hf Hf O Hf O O O Hf O Hf O O O O O O O O Hf Hf O O Hf O O Zr O Zr O O O O O O Zr B Zr O O O Zr O O Zr B O", "tags": "01000110010010111010110110011101111010000110111101110000110000011010101022221112112112212212212122211122122221112211111112221112121121212122221111111111111111111111111", "positions_angstrom": [[2.609, 7.785, 8.31], [7.26, 7.279, 12.509], [5.663, 5.964, 8.527], [4.306, 8.141, 6.362], [8.296, 1.01, 6.199], [9.081, 8.487, 11.159], [8.484, 9.987, 11.168], [8.242, 5.737, 7.522], [5.286, 4.387, 8.461], [9.851, 4.3, 11.75], [10.488, 8.053, 6.476], [6.395, 3.799, 7.452], [3.69, 4.219, 11.859], [2.153, 3.563, 5.742], [5.353, 3.714, 9.911], [1.345, 9.9, 9.318], [2.35, 4.998, 11.486], [8.825, 5.439, 6.036], [1.276, 8.302, 9.071], [3.838, 4.085, 7.799], [4.928, 0.652, 10.44], [2.737, 6.541, 11.842], [0.274, 1.742, 6.032], [6.497, 4.659, 12.09], [3.77, 4.958, 16.125], [6.728, 1.001, 6.529], [0.624, 3.317, 6.276], [3.679, 5.89, 14.772], [7.681, 6.813, 9.829], [9.748, 0.428, 10.757], [6.477, 1.127, 8.157], [5.915, 0.113, 9.303], [0.908, 4.674, 12.291], [7.235, 10.053, 10.104], [5.379, 2.408, 12.246], [6.797, 8.0, 7.546], [0.822, 3.503, 9.401], [1.538, 8.068, 5.958], [9.853, 0.628, 8.226], [2.889, 5.972, 6.287], [6.051, 10.086, 6.105], [1.705, 7.803, 11.959], [1.182, 1.945, 9.686], [4.785, 4.361, 5.382], [2.425, 9.235, 12.164], [1.93, 4.553, 9.973], [4.728, 0.974, 12.002], [0.285, 0.602, 9.528], [9.567, 6.902, 5.738], [9.943, 3.761, 10.235], [6.965, 0.256, 13.817], [8.29, 7.085, 11.283], [9.976, 4.324, 5.706], [4.895, 9.647, 8.427], [7.15, 6.618, 8.339], [6.222, 2.207, 5.545], [0.749, 7.575, 13.234], [1.009, 7.662, 10.513], [7.487, 4.775, 5.273], [0.604, 3.731, 7.83], [3.409, 4.463, 6.265], [5.507, 8.925, 7.108], [6.265, 3.812, 5.831], [5.245, 3.838, 11.526], [4.925, 5.652, 13.866], [0.049, 7.833, 8.128], [8.041, 10.359, 12.675], [2.859, 7.511, 6.727], [9.243, 5.816, 11.689], [9.984, 9.557, 6.127], [3.681, 9.794, 16.041], [9.77, 0.587, 6.62], [8.99, 3.208, 21.313], [1.998, 8.459, 21.32], [7.241, 9.872, 21.798], [3.741, 0.813, 23.327], [0.269, 9.54, 19.789], [7.26, 0.594, 17.843], [10.516, 0.764, 16.996], [5.492, 1.96, 22.901], [0.195, 4.387, 19.622], [7.35, 1.876, 19.315], [3.746, 8.504, 23.278], [9.011, 8.558, 19.211], [6.737, 6.984, 15.513], [1.994, 5.737, 21.51], [7.244, 6.063, 23.322], [1.977, 4.476, 17.823], [7.242, 4.622, 21.797], [1.993, 3.209, 21.316], [5.704, 9.595, 17.608], [5.496, 3.206, 21.314], [3.742, 9.872, 21.802], [10.412, 1.656, 15.051], [8.992, 8.457, 21.316], [3.755, 5.701, 18.166], [0.244, 6.063, 23.325], [5.491, 0.485, 21.513], [7.243, 0.814, 23.323], [5.156, 7.114, 17.446], [1.882, 2.929, 19.195], [5.507, 4.57, 17.929], [8.992, 1.96, 22.898], [3.744, 3.255, 23.272], [3.823, 7.117, 19.615], [1.995, 7.208, 22.902], [1.993, 0.487, 21.512], [0.242, 0.815, 23.325], [3.744, 6.061, 23.323], [7.251, 4.313, 19.717], [8.707, 1.994, 17.041], [3.724, 4.334, 19.694], [0.243, 9.874, 21.801], [3.743, 4.622, 21.796], [0.287, 5.674, 17.619], [2.246, 5.266, 14.328], [5.507, 3.026, 19.213], [3.743, 0.421, 17.837], [3.609, 1.855, 19.332], [1.859, 9.785, 17.827], [0.504, 9.798, 15.729], [5.494, 7.209, 22.898], [1.993, 1.96, 22.9], [0.242, 8.505, 23.276], [5.582, 8.236, 19.187], [3.817, 9.647, 19.504], [1.072, 0.38, 13.294], [8.993, 0.484, 21.51], [1.937, 8.361, 19.264], [5.491, 8.457, 21.314], [5.376, 8.547, 15.846], [7.207, 9.69, 19.648], [5.494, 5.734, 21.508], [2.238, 7.113, 17.621], [7.24, 8.506, 23.273], [5.453, 1.633, 17.617], [7.243, 3.256, 23.274], [0.028, 7.218, 18.884], [0.24, 3.256, 23.272], [0.242, 4.624, 21.798], [8.993, 7.209, 22.901], [8.994, 5.736, 21.511], [2.027, 2.322, 14.283], [8.931, 3.294, 19.102], [0.36, 6.943, 15.981], [9.3, 3.286, 12.868], [0.252, 5.94, 14.245], [3.595, 7.491, 15.087], [1.917, 8.583, 16.059], [0.294, 4.265, 15.821], [7.407, 1.708, 14.391], [7.45, 7.283, 18.656], [7.15, 4.297, 15.626], [10.654, 1.921, 18.835], [8.901, 5.321, 14.303], [2.167, 3.566, 15.788], [0.995, 1.445, 14.162], [8.707, 3.121, 14.872], [3.148, 0.949, 12.304], [9.026, 9.969, 17.717], [8.917, 4.92, 17.709], [6.993, 5.689, 17.102], [5.5, 0.053, 13.088], [6.781, 9.802, 15.136], [6.909, 5.754, 13.723], [2.204, 0.026, 12.582], [2.166, 1.881, 17.129]]}, "run_times": ["melt and quench of 2 cells with the learned potential PET-MAD, 64 runs (167 atoms): 2,121 to 6,222 s each on 4 vCPUs (AMD EPYC, Intel Xeon).", "r²SCAN relaxation, 128 runs (167 atoms): 126 to 1,137 s each on 16 vCPUs (AMD EPYC, Intel Xeon).", "HSE06 single point, 4 runs (167 atoms): 639 to 1,405 s each on 16 vCPUs (AMD EPYC, Intel Xeon)."]}